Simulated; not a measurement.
{"formula": "Fr(NH3)2NH2", "space_group": "C222_1", "property": "spin–orbit splittings at the band edges", "method": {"name": "r²SCAN with spin–orbit coupling", "program": "dft", "known_error": "In our tests on 11 semiconductors with no atom heavier than tellurium, r²SCAN's split-off energies were typically 5% under the measured ones (in Carrier and Wei, arXiv:cond-mat/0403409), while its gaps are usually too narrow, and its spin splittings have had only one test against measurement (Sakano et al., arXiv:1205.3005)."}, "notes": ["The bands, and so the gap, were made self-consistent with spin–orbit coupling, with no atom moved.", "Coordinates of k are in the reciprocal axes of the conventional cell.", "The remaining notes are on the crystal's structure and ground state.", "Nearly all the compounds of Fr from which the hull is built are copies of like elements' compounds, so a missing competing phase is likelier than usual.", "The gap in r²SCAN+rVV10 is typically 20 to 30% too narrow, by our tests."], "caution": "The crystal's structure or ground state is in some doubt; see the notes after the results.", "structure": {"cell": {"a": 6.331, "b": 10.893, "c": 7.568}, "sites": [["Fr", "4b", 0, 0.0437, 0.25], ["N", "4a", 0.6035, 0, 0], ["N", "8c", 0.3175, 0.2779, 0.411], ["H", "8c", 0.0017, 0.5029, 0.8947], ["H", "8c", 0.1679, 0.3042, 0.4437], ["H", "8c", 0.322, 0.2772, 0.2766], ["H", "8c", 0.163, 0.3126, 0.9511]], "relaxed_in": "r²SCAN+rVV10", "starting_structure": "a guess, made by putting other elements into another crystal's structure, with its cell estimated from like compounds, by learned potentials and a fit to DFT's volumes"}, "values": {"r²SCAN_gap_without_the_coupling_eV": 2.53, "r²SCAN_gap_with_the_coupling_eV": 2.53, "valence_top_at": "near k = (0.13, 0, 0)", "conduction_bottom_at": "Γ", "valence_spin_splitting_meV": 2, "conduction_spin_splitting_meV": 0, "conduction_spin_splitting_coefficient_α_eV_Å": "under 0.05"}, "ground_state": {"method": "r²SCAN+rVV10", "program": "dft", "energy_above_hull_meV_per_atom": 19, "magnetic_order": "none"}, "notes_on_the_results": {"notes": ["Without the coupling, neither edge is a threefold level that lies clear of the other bands, so no split-off energy is given.", "Spins at the valence edge: the band's two branches lie 2.0 meV apart. The edge lies 0.124 Å⁻¹ from Γ, where time reversal makes them meet, and 2.3 meV higher than the band there. That is more than the splitting, so the edge has been moved by something else, and no linear coefficient describes it.", "Spins at the conduction edge: the band's two branches lie within 1 meV of each other. Near Γ they have no splitting that is linear in k, or one with a coefficient under 0.05 eV Å.", "The remaining notes are on the crystal's structure and ground state.", "The crystal's relaxation moved far from the starting structure."]}, "run_times": {"this_property": ["r²SCAN single point, 2 runs (24 atoms): 11 s (45 k-points) and 26 s (144 k-points) on 4 vCPUs (Intel Xeon).", "r²SCAN single point with band energies (24 atoms, 45 k-points, bands at 62 k-points): 18 s on 16 vCPUs (Intel Xeon).", "r²SCAN single point with band energies (24 atoms, 45 k-points, bands at 4 k-points): 33 s on 4 vCPUs (Intel Xeon).", "r²SCAN+SOC single point with band energies (24 atoms, 45 k-points, with a search for the band edges over many further k-points): 4.4 min on 16 vCPUs (Intel Xeon).", "Together these used 80 vCPU-minutes."]}}